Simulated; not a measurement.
{"series": "AlN with 12 X on cation sites, in a cell of 48 formula units, with the dopants in quasi-random arrangement 4, stress-free", "what_changes": "the element X", "about": "These values are gathered from the members' own records, and the series may have further members that aren't given here. A pair of members is compared in the methods that have both. The methods disagree on it if two put it in opposite orders, each by more than any stated margin, and it's otherwise too close to tell if one is within that margin. Signs are counted likewise. A percentage is null where the mean size is within the margin. Agreement between methods doesn't show that they're right.", "quantities": [{"quantity": "the rock salt phase's energy over the wurtzite phase's, in meV per formula unit", "methods_and_checks": ["DFT, from structures that the learned potential PET-MAD proposed. Each semilocal functional has its own relaxations, and any other method is a single point on those of r²SCAN+rVV10. Rock salt's cations are always quasi-random. The nearest checks against measurements follow, for r²SCAN+rVV10. The dopant's share past which rock salt is lower than wurtzite, against where it first appears in films: 33% off on 4 values (mark 25%). This missed our marks. It's 49% against 35 to 40% in AlScN, 37% against 58% in ZnMgO, and 19% against 30% in AlCrN."], "members": [{"member": "Sc", "r²SCAN+rVV10": 153.4, "r²SCAN": 198.1, "PBEsol": 70.8, "LDA": 49.5, "HSE06": 156.0}, {"member": "B", "note": "No value, as the rock salt phase distorted past our own limit of 0.40 Å rms."}, {"member": "Y", "r²SCAN+rVV10": 339.5, "r²SCAN": 376.4, "PBEsol": 249.2, "LDA": 243.0, "HSE06": 341.2}, {"member": "La", "note": "No value, as the wurtzite phase had 1 of its 24 columns turn over."}, {"member": "In", "r²SCAN+rVV10": 512.1, "r²SCAN": 557.7, "PBEsol": 440.5, "LDA": 440.1, "HSE06": 531.3}], "agreement": {"margin": 2.0, "all methods": {"on_each_member's_sign": {"agree": 3, "disagree": 0}, "on_each_pair's_order": {"agree": 3, "disagree": 0}}, "r²SCAN against r²SCAN+rVV10": {"on_each_member's_sign": {"agree": 3, "disagree": 0}, "on_each_pair's_order": {"agree": 3, "disagree": 0}, "mean_difference": 42.4, "mean_absolute_difference_as_percent_of_the_mean_size": 12.7, "mean_absolute_difference_in_changes_between_members_as_percent_of_their_mean_size": 2.4}, "PBEsol against r²SCAN+rVV10": {"on_each_member's_sign": {"agree": 3, "disagree": 0}, "on_each_pair's_order": {"agree": 3, "disagree": 0}, "mean_difference": -81.5, "mean_absolute_difference_as_percent_of_the_mean_size": 24.3, "mean_absolute_difference_in_changes_between_members_as_percent_of_their_mean_size": 5.2}, "LDA against r²SCAN+rVV10": {"on_each_member's_sign": {"agree": 3, "disagree": 0}, "on_each_pair's_order": {"agree": 3, "disagree": 0}, "mean_difference": -90.8, "mean_absolute_difference_as_percent_of_the_mean_size": 27.1, "mean_absolute_difference_in_changes_between_members_as_percent_of_their_mean_size": 8.9}, "HSE06 against r²SCAN+rVV10": {"on_each_member's_sign": {"agree": 3, "disagree": 0}, "on_each_pair's_order": {"agree": 3, "disagree": 0}, "mean_difference": 7.83, "mean_absolute_difference_as_percent_of_the_mean_size": 2.3, "mean_absolute_difference_in_changes_between_members_as_percent_of_their_mean_size": 4.9}}}, {"quantity": "the wurtzite phase's gap, in eV", "methods_and_checks": ["DFT, from structures that the learned potential PET-MAD proposed. Each semilocal functional has its own relaxations, and any other method is a single point on those of r²SCAN+rVV10. The gap counts a defect's level. The nearest checks against measurements follow. The HSE06 gap, against AlScN, AlBN, AlYN and ZnMgO films: 12% off on 13 values (mark 10%); the changes are 39% off; 7 of 8 go the right way. This missed our marks."], "members": [{"member": "Sc", "r²SCAN+rVV10": 3.95, "r²SCAN": 3.99, "PBEsol": 3.48, "LDA": 3.45, "HSE06": 4.83}, {"member": "B", "r²SCAN+rVV10": 4.6, "r²SCAN": 4.57, "PBEsol": 3.99, "LDA": 4.07, "HSE06": 5.34}, {"member": "Y", "r²SCAN+rVV10": 3.35, "r²SCAN": 3.4, "PBEsol": 2.92, "LDA": 2.87, "HSE06": 4.16}, {"member": "La", "note": "No value, as the wurtzite phase had 1 of its 24 columns turn over."}, {"member": "In", "r²SCAN+rVV10": 2.88, "r²SCAN": 2.89, "PBEsol": 2.37, "LDA": 2.56, "HSE06": 3.66}], "agreement": {"margin": 0.03, "all methods": {"on_each_member's_sign": {"agree": 4, "disagree": 0}, "on_each_pair's_order": {"agree": 6, "disagree": 0}}, "r²SCAN against r²SCAN+rVV10": {"on_each_member's_sign": {"agree": 4, "disagree": 0}, "on_each_pair's_order": {"agree": 6, "disagree": 0}, "mean_difference": 0.0175, "mean_absolute_difference_as_percent_of_the_mean_size": 0.9, "mean_absolute_difference_in_changes_between_members_as_percent_of_their_mean_size": 4.7}, "PBEsol against r²SCAN+rVV10": {"on_each_member's_sign": {"agree": 4, "disagree": 0}, "on_each_pair's_order": {"agree": 6, "disagree": 0}, "mean_difference": -0.505, "mean_absolute_difference_as_percent_of_the_mean_size": 13.7, "mean_absolute_difference_in_changes_between_members_as_percent_of_their_mean_size": 10.1}, "LDA against r²SCAN+rVV10": {"on_each_member's_sign": {"agree": 4, "disagree": 0}, "on_each_pair's_order": {"agree": 6, "disagree": 0}, "mean_difference": -0.457, "mean_absolute_difference_as_percent_of_the_mean_size": 12.4, "mean_absolute_difference_in_changes_between_members_as_percent_of_their_mean_size": 11.3}, "HSE06 against r²SCAN+rVV10": {"on_each_member's_sign": {"agree": 4, "disagree": 0}, "on_each_pair's_order": {"agree": 6, "disagree": 0}, "mean_difference": 0.803, "mean_absolute_difference_as_percent_of_the_mean_size": 21.7, "mean_absolute_difference_in_changes_between_members_as_percent_of_their_mean_size": 7.8}}}, {"quantity": "the barrier to uniform reversal by the layered hexagonal structure, in meV per formula unit", "methods_and_checks": ["DFT, from structures that the learned potential PET-MAD proposed. Each semilocal functional has its own relaxations, and any other method is a single point on those of r²SCAN+rVV10. A barrier is its top over the starting state, so it leaves out the larger climb from any lower structure on the way. Barriers have no measured values. The nearest checks against measurements follow, for r²SCAN+rVV10. The steepest slope of a uniform reversal's energy against its polarisation, in stress-free cells, against alloy films' coercive fields: 4.0 times as large on 9 values (mark 50%). This missed our marks. In clamped AlScN it's 6 times. Films switch by nuclei and moving walls. That slope's relative changes, against those of coercive fields: the changes are 39% off; 12 of 14 go the right way. This met our marks."], "members": [{"member": "Sc", "r²SCAN+rVV10": 113.6, "r²SCAN": 123.0, "PBEsol": 82.3, "LDA": 76.7, "HSE06": 111.4}, {"member": "B", "r²SCAN+rVV10": 309.3, "r²SCAN": 307.7, "PBEsol": 296.4, "LDA": 304.7, "HSE06": 312.8}, {"member": "Y", "r²SCAN+rVV10": 224.3, "r²SCAN": 232.0, "PBEsol": 180.9, "LDA": 182.6, "HSE06": 217.0}, {"member": "La", "note": "No value, as the wurtzite phase had 1 of its 24 columns turn over."}, {"member": "In", "r²SCAN+rVV10": 326.8, "r²SCAN": 336.0, "PBEsol": 296.3, "LDA": 302.1, "HSE06": 329.1}], "agreement": {"margin": 2.0, "all methods": {"on_each_member's_sign": {"agree": 4, "disagree": 0}, "on_each_pair's_order": {"agree": 5, "disagree": 1}}, "r²SCAN against r²SCAN+rVV10": {"on_each_member's_sign": {"agree": 4, "disagree": 0}, "on_each_pair's_order": {"agree": 6, "disagree": 0}, "mean_difference": 6.17, "mean_absolute_difference_as_percent_of_the_mean_size": 2.9, "mean_absolute_difference_in_changes_between_members_as_percent_of_their_mean_size": 4.8}, "PBEsol against r²SCAN+rVV10": {"on_each_member's_sign": {"agree": 4, "disagree": 0}, "on_each_pair's_order": {"agree": 5, "disagree": 0, "too_close_to_tell": 1}, "mean_difference": -29.5, "mean_absolute_difference_as_percent_of_the_mean_size": 12.1, "mean_absolute_difference_in_changes_between_members_as_percent_of_their_mean_size": 12.7}, "LDA against r²SCAN+rVV10": {"on_each_member's_sign": {"agree": 4, "disagree": 0}, "on_each_pair's_order": {"agree": 5, "disagree": 1}, "mean_difference": -27.0, "mean_absolute_difference_as_percent_of_the_mean_size": 11.1, "mean_absolute_difference_in_changes_between_members_as_percent_of_their_mean_size": 17.0}, "HSE06 against r²SCAN+rVV10": {"on_each_member's_sign": {"agree": 4, "disagree": 0}, "on_each_pair's_order": {"agree": 6, "disagree": 0}, "mean_difference": -0.925, "mean_absolute_difference_as_percent_of_the_mean_size": 1.6, "mean_absolute_difference_in_changes_between_members_as_percent_of_their_mean_size": 5.1}}}, {"quantity": "the barrier on the lowest free path found, in meV per formula unit", "methods_and_checks": ["DFT, from structures that the learned potential PET-MAD proposed. Each semilocal functional has its own relaxations, and any other method is a single point on those of r²SCAN+rVV10. A barrier is its top over the starting state, so it leaves out the larger climb from any lower structure on the way. On a free path the rows of atoms needn't reverse in step, so its barrier depends on the cell's size. The main method is r²SCAN+rVV10. The other methods have only the saddle that is highest in the main one. Barriers have no measured values. The nearest checks against measurements follow, for r²SCAN+rVV10. The steepest slope of a uniform reversal's energy against its polarisation, in stress-free cells, against alloy films' coercive fields: 4.0 times as large on 9 values (mark 50%). This missed our marks. In clamped AlScN it's 6 times. Films switch by nuclei and moving walls. That slope's relative changes, against those of coercive fields: the changes are 39% off; 12 of 14 go the right way. This met our marks."], "members": [{"member": "Sc", "r²SCAN+rVV10": 64.6, "r²SCAN": 62.7, "PBEsol": 62.1, "LDA": 63.7, "HSE06": 61.7}, {"member": "B", "r²SCAN+rVV10": 78.9, "r²SCAN": 74.2, "PBEsol": 78.3, "LDA": 82.7, "HSE06": 75.3}, {"member": "Y", "r²SCAN+rVV10": 48.9, "r²SCAN": 46.0, "PBEsol": 47.8, "LDA": 50.4, "HSE06": 44.4}, {"member": "La", "note": "No value, as the wurtzite phase had 1 of its 24 columns turn over."}, {"member": "In", "r²SCAN+rVV10": 93.3, "r²SCAN": 88.5, "PBEsol": 90.2, "LDA": 94.6, "HSE06": 87.9}], "agreement": {"margin": 2.0, "all methods": {"on_each_member's_sign": {"agree": 4, "disagree": 0}, "on_each_pair's_order": {"agree": 6, "disagree": 0}}, "r²SCAN against r²SCAN+rVV10": {"on_each_member's_sign": {"agree": 4, "disagree": 0}, "on_each_pair's_order": {"agree": 6, "disagree": 0}, "mean_difference": -3.57, "mean_absolute_difference_as_percent_of_the_mean_size": 5.0, "mean_absolute_difference_in_changes_between_members_as_percent_of_their_mean_size": 7.1}, "PBEsol against r²SCAN+rVV10": {"on_each_member's_sign": {"agree": 4, "disagree": 0}, "on_each_pair's_order": {"agree": 6, "disagree": 0}, "mean_difference": -1.82, "mean_absolute_difference_as_percent_of_the_mean_size": 2.6, "mean_absolute_difference_in_changes_between_members_as_percent_of_their_mean_size": 6.0}, "LDA against r²SCAN+rVV10": {"on_each_member's_sign": {"agree": 4, "disagree": 0}, "on_each_pair's_order": {"agree": 6, "disagree": 0}, "mean_difference": 1.43, "mean_absolute_difference_as_percent_of_the_mean_size": 2.6, "mean_absolute_difference_in_changes_between_members_as_percent_of_their_mean_size": 9.7}, "HSE06 against r²SCAN+rVV10": {"on_each_member's_sign": {"agree": 4, "disagree": 0}, "on_each_pair's_order": {"agree": 6, "disagree": 0}, "mean_difference": -4.1, "mean_absolute_difference_as_percent_of_the_mean_size": 5.7, "mean_absolute_difference_in_changes_between_members_as_percent_of_their_mean_size": 5.7}}}, {"quantity": "the polarisation that reverses by the layered hexagonal structure, in μC/cm²", "methods_and_checks": ["DFT, from structures that the learned potential PET-MAD proposed. Each semilocal functional has its own relaxations, and any other method is a single point on those of r²SCAN+rVV10. The nearest checks against measurements follow, for r²SCAN+rVV10. The polarisation, against the remanent one of AlScN, AlBN, AlYN, AlGdN, GaScN and ZnMgO films: 7% off on 15 values (mark 10%); the changes are 37% off; 6 of 6 go the right way. This met our marks."], "members": [{"member": "Sc", "r²SCAN+rVV10": 116.9, "r²SCAN": 117.3, "PBEsol": 115.7, "LDA": 116.7}, {"member": "B", "r²SCAN+rVV10": 144.7, "r²SCAN": 144.3, "PBEsol": 143.8, "LDA": 147.3}, {"member": "Y", "r²SCAN+rVV10": 112.0, "r²SCAN": 112.0, "PBEsol": 110.8, "LDA": 112.3}, {"member": "La", "note": "No value, as the wurtzite phase had 1 of its 24 columns turn over."}, {"member": "In", "r²SCAN+rVV10": 127.6, "r²SCAN": 127.2, "PBEsol": 127.3, "LDA": 129.5}], "agreement": {"margin": 0.3, "all methods": {"on_each_member's_sign": {"agree": 4, "disagree": 0}, "on_each_pair's_order": {"agree": 6, "disagree": 0}}, "r²SCAN against r²SCAN+rVV10": {"on_each_member's_sign": {"agree": 4, "disagree": 0}, "on_each_pair's_order": {"agree": 6, "disagree": 0}, "mean_difference": -0.1, "mean_absolute_difference_as_percent_of_the_mean_size": 0.2, "mean_absolute_difference_in_changes_between_members_as_percent_of_their_mean_size": 2.6}, "PBEsol against r²SCAN+rVV10": {"on_each_member's_sign": {"agree": 4, "disagree": 0}, "on_each_pair's_order": {"agree": 6, "disagree": 0}, "mean_difference": -0.9, "mean_absolute_difference_as_percent_of_the_mean_size": 0.7, "mean_absolute_difference_in_changes_between_members_as_percent_of_their_mean_size": 2.8}, "LDA against r²SCAN+rVV10": {"on_each_member's_sign": {"agree": 4, "disagree": 0}, "on_each_pair's_order": {"agree": 6, "disagree": 0}, "mean_difference": 1.15, "mean_absolute_difference_as_percent_of_the_mean_size": 1.0, "mean_absolute_difference_in_changes_between_members_as_percent_of_their_mean_size": 9.2}}}]}